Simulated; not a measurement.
{"formula": "Y4O4Te3", "space_group": "Amm2", "property": "band gap under pressure", "method": {"name": "r²SCAN, from cells of slightly less and more volume with the shape and atoms relaxed, at 0 K", "program": "dft", "known_error": "In our tests of r²SCAN on nine mostly stiff crystals without moments, the gap's dE/d ln V was on average 1.0 eV from the measured one and its dE/dP 7 meV per GPa, though a soft crystal's error per GPa can be many times that."}, "notes": ["The slopes leave out spin–orbit coupling, which can change them."], "caution": "Some of these results are doubtful; see the notes after them.", "values": {"gap_slope_with_pressure_meV_per_GPa": 9.5, "gap_slope_with_log_volume_eV": -0.78, "least_direct_gap_slope_with_log_volume_eV": -0.94, "hydrostatic_bulk_modulus_GPa": 82.9}, "structure": {"cell": {"a": 8.764, "b": 3.943, "c": 12.937}, "sites": [["Y", "2a", 0, 0, 0], ["Y", "2b", 0.5, 0, 0.0174], ["Y", "4c", 0.2391, 0, 0.6583], ["O", "2a", 0, 0, 0.5751], ["O", "2b", 0.5, 0, 0.6037], ["O", "4c", 0.245, 0, 0.0743], ["Te", "2a", 0, 0, 0.2959], ["Te", "4c", 0.3409, 0, 0.3462]], "relaxed_in": "r²SCAN", "starting_structure": "a calculated one from the Alexandria database"}, "ground_state": {"method": "r²SCAN", "program": "dft", "energy_above_hull_meV_per_atom": 105, "band_gap_eV": 0.75, "band_gap_with_spin_orbit_eV": 0.75, "magnetic_order": "none"}, "notes_on_the_results": {"notes": ["With 2% less and more volume (steps of 0.02 in ln V), and the shape and atoms relaxed, the pressure changes by +1.73 and −1.59 GPa, which is a bulk modulus of 82.9 GPa. Each 1% of volume changes a by 0.28%, b by 0.23% and c by 0.49%.", "The r²SCAN gap changes by +16 meV when squeezed and by −16 meV when stretched, so dE/d ln V is −0.78 eV and dE/dP is 9.5 meV per GPa.", "The least direct gap changes by +19 meV when squeezed and by −19 meV when stretched, so its dE/d ln V is −0.94 eV and its dE/dP is 11.4 meV per GPa.", "Its elastic constants didn't settle whether the structure is mechanically stable, and these results are for it with its symmetry kept.", "A slope of under 1 eV in the volume is within the method's error, so even its sign is unsure.", "The remaining notes are on the crystal's structure and ground state.", "At its size, the gap in r²SCAN is typically 20 to 40% too narrow, by our tests, and can be under half the real one."]}, "run_times": {"this_property": ["r²SCAN relaxation in a fixed cell, 6 runs (11 atoms, 240 k-points): from 16 s (4 steps) to 23 s (5 steps) on 16 vCPUs (AMD EPYC), summing to 2.0 min.", "r²SCAN single point with band energies, 3 runs (11 atoms, 120 k-points, bands at 28 k-points): 21 to 22 s each on 4 vCPUs (AMD EPYC), summing to 64 s.", "Together these used 36 vCPU-minutes."]}}